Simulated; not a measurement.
{"title": "On SnF₄(001), one Sn atom takes 2 CF₃COO in exchange for the surface's halide", "sort": "ligand exchange", "process": "A model of a step in thermal atomic layer etching. Materials and reagents are varied systematically, so this pair needn't be a known or workable etch.", "surface": "SnF₄(001). The reacting atom is one of the top Sn atoms, chosen for its low coordination. It starts with 6 F as neighbours, of which 2 F are terminal.", "notation": "Each energy is that of its equation's right side less the left, so it's negative where energy is released. What isn't in square brackets is a gas.", "series": [{"series": "On fluorides and fluorinated surfaces, a metal atom takes 2 CF₃COO in exchange for the surface's halide", "what_changes": "the surface", "here": "SnF₄(001)"}, {"series": "On SnF₄(001), one Sn atom takes 2 of an anionic ligand in exchange for the surface's halide", "what_changes": "the ligand", "here": "CF₃COO"}, {"series": "On SnF₄(001), one Sn atom takes one CF₃COO after another", "what_changes": "their number", "here": 2}], "method": {"slab": "The slab was cut from the crystal, at r²SCAN+rVV10's lattice, as a stoichiometric and nonpolar one whose ending the learned potential PET-MAD chose. Both its sides were relaxed in r²SCAN+rVV10 before its lowest atoms were held. For this record DFT relaxed all but the 40 held atoms of the slab's 150 (Sn₃₀F₁₂₀), in a periodic cell of 12.84 by 12.84 Å at 90° (1.65 nm²) that is 30 Å high.", "dft": "Plane-wave PAW DFT in our DFT code, with a cutoff of 570 eV (around which the plane waves fade out), the Γ point alone, Gaussian smearing of 0.02 eV and a dipole correction. Each gas is one molecule in a box, at the same cutoff. Structures were converged on r²SCAN+rVV10's own forces, to 0.03 eV/Å unless a doubt says otherwise, by our optimiser, in which a learned potential only chooses the next point. Each energy is then a single point with a search for lower electronic states, magnetic ones included. The values in HSE06-D3(BJ), rev-vdW-DF2, RPBE and ωB97M-V are such single points on r²SCAN+rVV10's structures, and not those methods' own minima or saddles. RPBE has no dispersion term, so can put a state that dispersion binds, as it does a large adsorbed molecule, far too high.", "search": "Each changed surface was searched with the potential PET-MAD-S 1.6, learned from r²SCAN without spin, with D3(BJ) added, in 144 to 480 relaxations from random starts, short hot dynamics, ligands placed anew and hops of anions. Only forms in which every ligand is whole and bonded to the reacting atom, and no other metal atom has moved by over 1.6 Å, were counted. Those counts include a deeper search, from new starts and with more moves of anions, for the surface with 2 CF₃COO on its Sn atom and 2 F fewer and the surface without its Sn atom and 4 F. For the surface with 2 CF₃COO on its Sn atom and 2 F fewer, DFT also relaxed a form that was found from another start. The vacancy was also searched without the limit on moves, which gained 0.1 eV at most. Molecules' shapes and spins were searched with the learned potential OrbMol-v2. DFT relaxed the lowest one or few of each, and its own lowest is given. A lower form may exist.", "crystal": "The bulk crystal is SnF₄ in the space group I4/mmm, relaxed in r²SCAN+rVV10, with a 6×6×7 mesh of k-points."}, "known_errors": ["This sort missed our check against the temperatures at which chlorosilanes and TiCl₄ begin to etch fluoride powders, which tests only an order. Over 17 cases, the energy of an atom's whole removal from one flat face in r²SCAN+rVV10 put 28 of 38 like pairs (74%) in the measured order, where the mark was 75% and chance gives 50%. Those cases rest on seven slabs, and no other ligand or sort of surface was tested.", "A search with twice the effort and another seed led DFT to a form of one of the changed surfaces over 0.1 eV lower in 11 of 46 repeated cases (by up to 1.33 eV). Those repeats were made without any deeper search. On halides, slabs with 1.5 to 2.1 times the atoms changed 12 cases' energies by 0.076 eV on average (2.1% of their mean size), and by at most 0.22. VASP, on the same structures and where it found the same total moments, changed 26 cases' energies by 0.035 eV on average (1.3% of their mean size), and by at most 0.18. A finer k-mesh changed 24 cases' energies by 0.007 eV on average (0.2% of their mean size), and by at most 0.08.", "With two or more ligands on the atom, one search alone can miss a far lower form. ", "Molecules and crystals passed our check of the changes between like cases, against measured or tabulated enthalpies, which include the vibrations that these energies lack. r²SCAN+rVV10's mean errors, with their shares of the enthalpies' mean size, were 0.17 eV (5%) for 19 sublimations of halides, 0.10 eV (9%) for 13 gaseous dimers and adducts, 0.31 eV (33%) for 9 gas reactions that each exchange two to four F for Cl (half of it from InF₃ alone) and 0.33 eV (35%) for 4 reactions that form gaseous acetylacetonates. In the first two groups its values mostly lie above the enthalpies. On r²SCAN+rVV10's structures the four shares were 4, 8, 50 and 52% in HSE06-D3(BJ); 11, 10, 39 and 46% in rev-vdW-DF2; 43, 42, 41 and 53% in RPBE; 4, 5, 35 and 24% in ωB97M-V.", "Energies are electronic ones, extrapolated to no smearing, with no zero-point, thermal or entropy terms and no spin–orbit coupling. They hold for this slab and coverage, and the slab's size wasn't varied for this case.", "These are differences between minima. No barrier was calculated, nor any decomposition of the ligands, and each gas is the one written molecule, though some would condense or form larger ones."], "values": [{"quantity": "energy to take up the last ligand from its acid", "definition": "[the surface with 1 CF₃COO on its Sn atom and 1 F fewer] + CF₃COOH → [the surface with 2 CF₃COO on its Sn atom and 2 F fewer] + HF", "eV": {"r²SCAN+rVV10": 0.39, "HSE06-D3(BJ)": 0.6, "ωB97M-V": 0.41}}, {"quantity": "energy for the atom to leave with its ligands", "definition": "[the surface with 2 CF₃COO on its Sn atom and 2 F fewer] → [the surface without its Sn atom and 4 F] + SnF₂(CF₃COO)₂", "eV": {"r²SCAN+rVV10": 3.75, "HSE06-D3(BJ)": 3.08, "RPBE": 0.07, "ωB97M-V": 3.59}}, {"quantity": "energy for the atom to leave as its plain halide", "definition": "[the starting surface] → [the surface without its Sn atom and 4 F] + SnF₄", "eV": {"r²SCAN+rVV10": 4.56, "HSE06-D3(BJ)": 4.04, "rev-vdW-DF2": 3.28, "RPBE": 1.47, "ωB97M-V": 4.3}, "agreement": "The 4 methods with dispersion agree on the sign, and span 1.28 eV, or 28% of r²SCAN+rVV10's value. RPBE, without dispersion, has the same sign as r²SCAN+rVV10."}, {"quantity": "energy of the whole removal from this site", "definition": "[the starting surface] + 2 CF₃COOH → [the surface without its Sn atom and 4 F] + SnF₂(CF₃COO)₂ + 2 HF", "eV": {"r²SCAN+rVV10": 4.22, "HSE06-D3(BJ)": 3.82, "rev-vdW-DF2": 3.05, "RPBE": 1.58, "ωB97M-V": 4.05}, "agreement": "The 4 methods with dispersion agree on the sign, and span 1.17 eV, or 28% of r²SCAN+rVV10's value. RPBE, without dispersion, has the same sign as r²SCAN+rVV10."}, {"quantity": "energy of the whole removal from the bulk crystal", "definition": "[one Sn atom's share of the bulk crystal] + 2 CF₃COOH → SnF₂(CF₃COO)₂ + 2 HF", "eV": {"r²SCAN+rVV10": 1.79, "HSE06-D3(BJ)": 1.53, "rev-vdW-DF2": 1.24, "RPBE": 0.4, "ωB97M-V": 1.72}, "agreement": "The 4 methods with dispersion agree on the sign, and span 0.55 eV, or 31% of r²SCAN+rVV10's value. RPBE, without dispersion, has the same sign as r²SCAN+rVV10."}], "notes": ["In the search for the surface with 2 CF₃COO on its Sn atom and 2 F fewer, DFT met a form 0.35 eV lower in which a ligand was no longer bonded to the reacting atom. That form was passed over, so the state may be metastable."], "states": {"about": "All of these are r²SCAN+rVV10's, unless a key names another method. An atom's number is its place in the cell, and a bonded neighbour is any atom within about 1.3 times the sum of the covalent radii. A slab's gap and edges are those of the whole thin slab at its k-points, surface states and underside included, so they aren't the material's own. Where a molecule has no bound empty level, its LUMO is a state of its box. The dipole is the whole cell's, and is positive where its positive end is on top. Numbers differ from state to state. Positions are those of the reacting atom, its ligands and their bonded neighbours, or of the atoms around a vacancy, with the vacuum along +z.", "each": [{"state": "the starting surface", "formula": "Sn₃₀F₁₂₀", "bonded_neighbours_Å": {"Sn13": "F79 1.87, F80 1.89, F78 2.03, F83 2.03, F117 2.03, F92 2.03"}, "bonds_that_tie_it_to_the_surface_Å": {"Sn13": [2.03, 2.03, 2.03, 2.03]}, "bader_charges_e": {"Sn13": 2.87}, "gap_eV": {"r²SCAN+rVV10": 4.47, "HSE06-D3(BJ)": 5.94}, "band_edges_from_the_vacuum_eV": {"r²SCAN+rVV10": {"highest_filled": -11.32, "lowest_empty": -6.85}, "HSE06-D3(BJ)": {"highest_filled": -12.55, "lowest_empty": -6.61}}, "dipole_e_Å": 0.0, "positions_Å": "Sn13 6.42 0.00 15.54; F78 7.06 1.93 15.56; F79 6.42 0.00 17.41; F80 6.42 0.00 13.65; F83 8.35 -0.64 15.56; F92 5.78 -1.93 15.56; F117 4.49 0.64 15.56"}, {"state": "the surface with 1 CF₃COO on its Sn atom and 1 F fewer", "formula": "Sn₃₀C₂O₂F₁₂₂", "other_starts_relaxed_by_dft_lie_higher_by_eV": [0.0, 0.16], "bonded_neighbours_Å": {"Sn13": "F79 1.89, F78 2.03, F91 2.03, F116 2.04, F77 2.04, O156 1.99"}, "bonds_that_tie_it_to_the_surface_Å": {"Sn13": [2.03, 2.03, 2.04, 2.04]}, "ligands'_bonds_to_metal_atoms_Å": ["CF₃COO: O156–Sn13 1.99"], "rise_from_its_starting_place_Å": -0.02, "bader_charges_e": {"Sn13": 2.81, "O150": -1.2, "O156": -1.16, "sum over the ligands": -0.6}, "gap_eV": {"r²SCAN+rVV10": 2.37, "HSE06-D3(BJ)": 3.56}, "dipole_e_Å": 0.15}, {"state": "the surface with 2 CF₃COO on its Sn atom and 2 F fewer", "formula": "Sn₃₀C₄O₄F₁₂₄", "other_starts_relaxed_by_dft_lie_higher_by_eV": [0.06, 0.24], "bonded_neighbours_Å": {"Sn13": "F79 1.90, F115 2.03, F82 2.05, F105 2.10, F78 2.17, O162 2.08, O149 2.20"}, "bonds_that_tie_it_to_the_surface_Å": {"Sn13": [2.03, 2.05, 2.1, 2.17]}, "ligands'_bonds_to_metal_atoms_Å": ["CF₃COO: O149–Sn13 2.20, O155–Sn16 2.04", "CF₃COO: O156–Sn4 2.27, O162–Sn13 2.08"], "rise_from_its_starting_place_Å": 0.31, "bader_charges_e": {"Sn13": 2.81, "O149": -1.23, "O155": -1.21, "O156": -1.26, "O162": -1.17, "sum over the ligands": -1.23}, "gap_eV": {"r²SCAN+rVV10": 3.35, "HSE06-D3(BJ)": 4.58}, "band_edges_from_the_vacuum_eV": {"r²SCAN+rVV10": {"highest_filled": -9.56, "lowest_empty": -6.21}, "HSE06-D3(BJ)": {"highest_filled": -10.57, "lowest_empty": -5.98}}, "dipole_e_Å": 0.59, "positions_Å": "Sn4 10.16 -1.19 15.86; Sn13 6.45 -0.12 15.85; Sn16 5.10 -3.80 15.31; F78 6.92 1.98 15.59; F79 6.71 0.04 13.97; F82 8.04 -1.41 15.97; F105 5.65 -1.91 15.08; F115 4.58 0.65 15.67; O149 5.37 -1.14 17.47; C150 5.03 -2.26 17.88; C151 4.49 -2.30 19.34; F152 3.87 -3.44 19.59; F153 3.66 -1.28 19.53; F154 5.54 -2.17 20.16; O155 5.09 -3.40 17.30; O156 9.24 0.67 16.78; C157 8.45 0.74 17.74; C158 8.99 1.13 19.15; F159 9.06 2.45 19.26; F160 8.17 0.66 20.09; F161 10.20 0.61 19.32; O162 7.21 0.53 17.67"}, {"state": "CF₃COOH", "formula": "C₂HO₂F₃", "bonded_neighbours_Å": {"H1": "O2 0.97"}, "bader_charges_e": {"H1": 0.61, "O8": -1.18}}, {"state": "HF", "formula": "HF", "bonded_neighbours_Å": {"H1": "F2 0.92"}, "bader_charges_e": {"H1": 0.72, "F2": -0.72}}, {"state": "the surface without its Sn atom and 4 F", "formula": "Sn₂₉F₁₁₆", "other_starts_relaxed_by_dft_lie_higher_by_eV": [0.0, 0.07, 0.16], "bonded_neighbours_Å": {"F82": "Sn4 1.90", "F78": "Sn21 1.90", "F77": "Sn10 1.86", "F79": "Sn20 1.90", "Sn21": "F113 1.88, F78 1.90, F114 1.92, F123 2.08, F112 2.10, F143 2.13", "Sn15": "F92 1.86, F93 1.88, F102 2.00, F124 2.01, F91 2.04", "Sn10": "F77 1.86, F70 1.88, F67 2.00, F68 2.01, F69 2.04", "Sn20": "F105 1.89, F79 1.90, F111 2.02, F75 2.03, F99 2.04, F110 2.04"}, "gap_eV": {"r²SCAN+rVV10": 3.42, "HSE06-D3(BJ)": 4.88}, "dipole_e_Å": 0.05, "positions_Å": "Sn10 7.72 16.62 15.20; Sn15 5.11 9.08 15.18; Sn20 5.14 15.41 11.73; Sn21 2.71 14.12 15.61; F77 7.22 15.30 16.40; F78 4.50 13.52 15.63; F79 5.30 15.49 13.62; F82 8.34 12.18 15.63"}, {"state": "SnF₂(CF₃COO)₂", "formula": "SnC₄O₄F₈", "bonded_neighbours_Å": {"Sn1": "F2 1.89, F3 1.89, O10 2.13, O17 2.13, O11 2.22, O4 2.22, C5 2.50, C12 2.50"}, "bader_charges_e": {"Sn1": 2.63, "F2": -0.7, "F3": -0.7, "O4": -1.19, "O10": -1.18, "O11": -1.19, "O17": -1.18}, "homo_lumo_gap_eV": {"r²SCAN+rVV10": 5.94, "HSE06-D3(BJ)": 7.16}, "positions_Å": "Sn1 7.93 7.61 9.38; F2 9.20 6.75 8.27; F3 6.63 6.26 9.65; O4 7.15 8.76 11.11; C5 8.13 8.33 11.77; C6 8.34 8.74 13.24; F7 8.57 7.66 13.98; F8 7.28 9.38 13.71; F9 9.41 9.55 13.30; O10 8.98 7.55 11.24; O11 8.75 9.60 8.84; C12 7.77 9.74 8.07; C13 7.58 11.03 7.26; F14 7.25 10.75 6.01; F15 8.69 11.76 7.26; F16 6.59 11.74 7.82; O17 6.89 8.83 7.97"}, {"state": "SnF₄", "formula": "SnF₄", "bonded_neighbours_Å": {"Sn1": "F5 1.88, F4 1.88, F2 1.88, F3 1.88"}, "bader_charges_e": {"Sn1": 2.72, "F5": -0.68}}]}, "run_times": ["r²SCAN+rVV10 relaxation in our DFT code, with the learned potential PET-MAD choosing the steps, 18 runs (145 to 162 atoms): 55 to 680 s each on 16 vCPUs (AMD EPYC, AMD EPYC 9755, Intel Xeon).", "r²SCAN+rVV10 single point in our DFT code, with a search for lower electronic states, 18 runs (145 to 162 atoms): 74 to 256 s each on 16 vCPUs (AMD EPYC, AMD EPYC 9755, Intel Xeon, Intel Xeon 6975P-C).", "search for low forms with the learned potential PET-MAD and D3(BJ), 7 runs (145 to 162 atoms): 1,747 to 8,498 s each on 16 vCPUs (AMD EPYC, Intel Xeon).", "search for low forms with the learned potential PET-MAD and D3(BJ) (150 atoms): 3,029 s on 32 vCPUs (AMD EPYC).", "rev-vdW-DF2 single point in our DFT code, with a search for lower electronic states, 5 runs (145 to 162 atoms): 54 to 141 s each on 16 vCPUs (AMD EPYC, Intel Xeon).", "RPBE single point in our DFT code, with a search for lower electronic states, 5 runs (145 to 162 atoms): 41 to 105 s each on 16 vCPUs (AMD EPYC).", "HSE06-D3(BJ) single point in our DFT code, with a search for lower electronic states, 2 runs (145 to 150 atoms): 19 to 20 s each on one H200.", "ωB97M-V single point in our DFT code, with a search for lower electronic states, 2 runs (145 to 150 atoms): 34 to 40 s each on one H200.", "HSE06-D3(BJ) single point in our DFT code, with a search for lower electronic states, 2 runs (156 to 162 atoms): 19 to 23 s each on one H100.", "ωB97M-V single point in our DFT code, with a search for lower electronic states, 2 runs (156 to 162 atoms): 52 to 55 s each on one H100.", "search for a molecule's low forms with the learned potential OrbMol-v2, 4 runs (2 to 17 atoms): 13 to 34 s each on 8 vCPUs (AMD EPYC, Intel Xeon).", "r²SCAN+rVV10 relaxation of a molecule in our DFT code, with the learned potential OrbMol-v2 choosing the steps, 4 runs (2 to 17 atoms): 12 to 71 s each on 16 vCPUs (AMD EPYC, Intel Xeon).", "r²SCAN+rVV10 single point of a molecule in our DFT code, with a search for lower electronic states, 3 runs (2 to 8 atoms): 32 to 38 s each on 8 vCPUs (AMD EPYC).", "rev-vdW-DF2 single point of a molecule in our DFT code, with a search for lower electronic states, 3 runs (2 to 8 atoms): 18 to 27 s each on 8 vCPUs (AMD EPYC).", "RPBE single point of a molecule in our DFT code, with a search for lower electronic states, 3 runs (2 to 8 atoms): 9 to 14 s each on 8 vCPUs (AMD EPYC).", "HSE06-D3(BJ) single point of a molecule in our DFT code, with a search for lower electronic states, 2 runs (5 to 8 atoms): 10 to 15 s each on one H200.", "ωB97M-V single point of a molecule in our DFT code, with a search for lower electronic states, 2 runs (5 to 8 atoms): 13 to 19 s each on one H200.", "HSE06-D3(BJ) single point of a molecule in our DFT code, with a search for lower electronic states (2 atoms): 19 s on 8 vCPUs (AMD EPYC).", "ωB97M-V single point of a molecule in our DFT code, with a search for lower electronic states (2 atoms): 66 s on 8 vCPUs (AMD EPYC).", "r²SCAN+rVV10 single point of a molecule in our DFT code, with a search for lower electronic states (17 atoms): 88 s on 16 vCPUs (Intel Xeon).", "rev-vdW-DF2 single point of a molecule in our DFT code, with a search for lower electronic states (17 atoms): 30 s on 16 vCPUs (AMD EPYC).", "RPBE single point of a molecule in our DFT code, with a search for lower electronic states (17 atoms): 18 s on 16 vCPUs (AMD EPYC).", "HSE06-D3(BJ) single point of a molecule in our DFT code, with a search for lower electronic states (17 atoms): 10 s on one H100.", "ωB97M-V single point of a molecule in our DFT code, with a search for lower electronic states (17 atoms): 18 s on one H100.", "HSE06-D3(BJ) single point in our DFT code, with a search for lower electronic states (145 atoms): 587 s on 16 vCPUs (Intel Xeon 6975P-C).", "ωB97M-V single point in our DFT code, with a search for lower electronic states (145 atoms): 1,337 s on 16 vCPUs (AMD EPYC).", "r²SCAN+rVV10 single point of the bulk crystal in our DFT code, with a search for lower electronic states (5 atoms): 7 s on 16 vCPUs (AMD EPYC).", "rev-vdW-DF2 single point of the bulk crystal in our DFT code, with a search for lower electronic states (5 atoms): 5 s on 16 vCPUs (AMD EPYC).", "RPBE single point of the bulk crystal in our DFT code, with a search for lower electronic states (5 atoms): 6 s on 16 vCPUs (AMD EPYC).", "HSE06-D3(BJ) single point of the bulk crystal in our DFT code, with a search for lower electronic states (5 atoms): 16 s on one H200.", "ωB97M-V single point of the bulk crystal in our DFT code, with a search for lower electronic states (5 atoms): 18 s on one H100."]}